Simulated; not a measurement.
{"formula": "Cu8Sn", "space_group": "I4/mmm", "property": "optical response and colour of a metal", "method": {"name": "r²SCAN", "program": "dft", "known_error": "In our tests on 21 metals, its reflectance near 633 nm missed the measured one by 4 percentage points in the median, but by 19 to 28 in copper, TiN and AuAl₂, and in an earlier test by 38 in VN."}, "notes": ["The spectrum is that of independent particles, without local fields or spin–orbit coupling. The free electrons' damping isn't calculated, but taken as 0.1 eV. The transitions between bands are smeared by 0.1 eV, and their lifetimes, which would smooth peaks and dips, are left out.", "A reflectance is a flat surface's at normal incidence, and the colour is that of its mirror reflection in daylight. They and ε are means over polarisations. The film is free-standing and has that mean ε, and the sunlight is AM1.5G. The sphere is far smaller than the wavelength, and a value for a range is a mean over photon energy.", "r²SCAN puts the filled d bands of Cu too high, so any transitions from them begin too low, in a true metal by some tenths of an eV.", "The lowest plasmon is taken as the first energy at which ε₁ rises through zero with an ε₂ under 2, or under 5 if that zero is sharp. The strongest peak of energy loss can lie far higher. Over 8 eV ε₁ often grazes zero, so the plasmon can be many eV wide, and another zero could have counted. Its energy hasn't been tested against measurement.", "The remaining notes are on the crystal's structure and ground state.", "r²SCAN puts grey tin, the reference for Sn, about 0.1 eV per atom too far below white tin, the metal (against the real difference in Mehl et al., arXiv:2010.07168). So a metal's formation energy can be about 0.1 eV too high for each Sn atom, as our fit to measured intermetallics also finds, with a wide scatter. That changes its energy above the hull only where elemental Sn is a competing phase."], "values": {"unscreened_plasma_energy_of_free_electrons_eV": 7.79, "least_unscreened_plasma_energy_over_polarisations_eV": 7.63, "polarisation_of_plasmon_and_onset": "none, as they are those of the mean ε", "lowest_plasmon_eV": 11.67, "interband_onset_eV": null, "reflectance_percent": {"450 nm": 52, "550 nm": 63, "633 nm": 81, "650 nm": 85}, "permittivity_at_633_nm": {"ε1": -12, "ε2": 5.3}, "interband_ε2": {"0.5 eV": 102, "0.75 eV": 47, "1 eV": 19, "1.25 eV": 9.1, "1.5 eV": 5.2, "2 eV": 4.9, "3 eV": 8.8, "5 eV": 6.8}, "plasmonic_quality_−ε1/ε2_at_633_nm": 2.3, "colour_CIELAB": {"L*": 85, "a*": 8, "b*": 12, "C*": 15}, "sunlight_absorbed_by_an_opaque_piece_percent": 20, "daylight_through_a_10_nm_film_percent": 45, "width_of_hyperbolic_range_eV": 0.0, "absorption_of_a_small_sphere_in_water_um2_per_um3": {"400 to 700 nm": 26, "700 to 1350 nm": 1.1}, "mean_interband_ε2_from_800_to_2500_nm": 30}, "structure": {"cell": {"a": 7.778, "c": 3.745}, "sites": [["Cu", "8h", 0.3257, 0.3257, 0], ["Cu", "8i", 0.3412, 0, 0], ["Sn", "2a", 0, 0, 0]], "relaxed_in": "r²SCAN", "starting_structure": "a calculated one from the Alexandria database"}, "ground_state": {"method": "r²SCAN", "program": "dft", "energy_above_hull_meV_per_atom": 39, "magnetic_order": "none"}, "notes_on_the_results": {"notes": ["The free electrons' plasma energy is 7.79 eV (7.6 across c and 8.1 along c). With the transitions between bands, the lowest plasmon lies at 11.67 eV, where the mean ε₁ rises through zero and ε₂, with the free electrons' part, is 1.7.", "Up to 8 eV, the mean ε₂ of the transitions between bands has local peaks of 8.9 at 3.1 eV and 6.8 at 5.0 eV. It is already over 1 at 0.3 eV, the lowest energy that is looked at, so no onset is given. A clear window, in which it stays under 1 just above the plasmon, is looked for only where the plasmon lies under 5 eV.", "At 633 nm, depending on the polarisation, it reflects 82% across c and 79% along c, a contrast of 3 points.", "Between 0.5 and 5 eV, a small sphere of it in water absorbs with its most prominent peak at 4.36 eV, where its cross-section for each volume is 77 μm² per μm³ and ε is −2.1 + 5.5i for the polarisation that absorbs most. The sphere's plasmon needs ε₁ near −3.5 and a small ε₂.", "From 4.55 eV to 4.75 eV, ε₁ is negative for one polarisation and positive for another. But to count as hyperbolic it has to be larger in size than ε₂ in both, and no such range is 0.05 eV wide. Within that stretch it comes nearest at 4.64 eV, where ε is −0.73 + 5.6i across c and 0.37 + 6.5i along c."]}, "run_times": {"this_property": ["r²SCAN single point with independent-particle optics (9 atoms, 648 k-points, 123 bands, k·p interpolation between the k-points): 1.8 min on 4 vCPUs (AMD EPYC)."]}}